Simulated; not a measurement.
{"formula": "Ba2GdNbO6", "space_group": "Fm-3m", "property": "relaxed structure and formation energy", "method": {"name": "r²SCAN", "program": "dft", "known_error": "On oxides and halides in our tests, it missed measured formation enthalpies by 0.07 eV per atom and volumes by 1% on average. Its competing phases and elements may have used any of our builds. Put on one zero, their energies agreed within 0.13 meV per atom in nine of ten, but about one magnetic run in fifty ended in another state."}, "notes": ["A learned potential took the relaxation's first steps, and DFT finished it. No distortion of lower symmetry was looked for, except any that an order of spins or orbitals brings, so the crystal may be unstable against one.", "The hull is built from a list of measured and predicted phases of these elements, in the same method. Most of those were relaxed by a learned potential and then loosely by DFT, which in a few left the potential's cell as it was.", "In our tests the cohesive energies of 22 transition metals missed by 0.4 eV per atom on average, and a compound carries its elements' errors in proportion.", "The formation energy is relative to bcc Ba, ferromagnetic hcp Gd, bcc Nb and O₂ molecules.", "In a wide-gap oxide of Ti, V, Nb, Ta, Mo or W, the gap in r²SCAN is typically 0 to 15% below the measured edge of absorption, by our tests.", "r²SCAN can choose the wrong magnetic order, or give one to a crystal that really has none."], "caution": "Some of these results are doubtful; see the notes after them.", "values": {"formation_energy_eV_per_atom": -3.34, "energy_above_hull_meV_per_atom": 5, "cohesive_energy_eV_per_atom": 6.5, "band_gap_eV": 3.34, "gap_is_direct": true, "least_direct_gap_eV": 3.34, "density_g_per_cm3": 6.67, "volume_Å3_per_atom": 15.47, "magnetic_order": "ferromagnetic", "kind_of_order_is_decided_in_this_method": false, "net_moment_μB_per_formula_unit": 7.0, "dimensions_of_bonding": 3, "is_polar": false, "nearest_neighbours_Å": {"Nb–O": 1.99, "Gd–O": 2.27, "Ba–O": 3.02}, "neighbours": {"Ba": "12 O at 3.02 Å [BaO₁₂ cuboctahedron]", "Gd": "6 O at 2.27 Å [GdO₆ octahedron]", "Nb": "6 O at 1.99 Å [NbO₆ octahedron]", "O": "1 Nb at 1.99 Å, 1 Gd at 2.27 Å and 4 Ba at 3.02 Å"}, "shortest_distances_of_other_pairs_Å": {"Ba–Gd": 3.69, "Ba–Nb": 3.69}, "lowest_mixture_of_other_formulas": [{"formula": "Ba4Nb2O9", "space_group": "P6_3/m", "share_of_atoms": 0.75, "formation_energy_eV_per_atom": -3.145, "structure_is_from": "the Materials Project"}, {"formula": "Gd2O3", "space_group": "Ia-3", "share_of_atoms": 0.25, "formation_energy_eV_per_atom": -3.722, "structure_is_from": "the Materials Project"}], "energy_above_that_mixture_meV_per_atom": -50}, "measured": ["Measured at an unlisted temperature, in space group I4/m: a = 5.999 Å and c = 8.520 Å (Fu and IJdo, Journal of Solid State Chemistry 179, 1022, 2006; COD 1528500). The relaxed volume is 0.9% larger. The relaxed crystal is more symmetric than the measured one: its cell's shape differs by strains of up to 0.3%, and its atoms are displaced by up to 0.25 Å.", "The measured static permittivity is 40, by microwave dielectric resonance, on a ceramic of 95% density, for the crystal whose published structure has space group I4/m (Abdul Khalam et al., Materials Science and Engineering B, 2004).", "Measured on Ba2GdNbO6 (I4/m): volume 15.33 Å³/atom (diffraction)."], "structure": {"cell": {"a": 8.521}, "sites": [["Ba", "8c", 0.25, 0.25, 0.25], ["Gd", "4a", 0, 0, 0], ["Nb", "4b", 0.5, 0.5, 0.5], ["O", "24e", 0.2659, 0, 0]], "relaxed_in": "r²SCAN", "before_relaxation": {"source": "a calculated one from the Materials Project", "space_group": "Fm-3m", "cell": {"a": 8.605}, "sites": [["Ba", "8c", 0.25, 0.25, 0.25], ["Gd", "4a", 0, 0, 0], ["Nb", "4b", 0.5, 0.5, 0.5], ["O", "24e", 0.2647, 0, 0]]}}, "notes_on_the_results": {"notes": ["The lowest orders that were compared lie within 1 meV per magnetic atom of each other, so in this method the crystal would order only below about 10 K, if at all, unless other pairs of spins couple more strongly.", "Through its 12 O, Ba shares faces with 6 Ba, 4 Gd and 4 Nb, and corners with 12 Ba. Through its 6 O, Gd shares faces with 8 Ba, and corners with 6 Nb. Through its 6 O, Nb shares faces with 8 Ba, and corners with 6 Gd.", "The crystal lies 5 meV per atom above another structure of this formula, a measured one (COD 1528500) in space group I4/m. That structure has a formation energy of −3.345 eV per atom and 15.4 Å³ per atom, and is listed with 10 atoms in its primitive cell. On its own mesh of k-points, that structure's gap is 3.4 eV in r²SCAN (a full calculation may find another magnetic order, and a gap that differs by about 1 eV).", "The relaxed crystal is itself among the listed phases, one from the Materials Project, and the Materials Project or the COD lists a sample in its space group.", "The magnetic order is undecided, since the lowest states are too close to rank with confidence.", "The gap depends on the order: in r²SCAN and on the same k-points, another state, with opposed spins and no net moment, has a gap that is 0.23 eV wider.", "The band gap is direct, at Γ. Both edges of the gap belong to the majority spin."]}, "run_times": {"relaxation_and_ground_state": ["The learned potential PET-OMat, first guess at the structure, which DFT may not use (10 atoms): 10 s on 4 vCPUs (AMD EPYC).", "r²SCAN single point, 5 runs (spin-polarised): from 9 s (10 atoms, 4×4×4 k-mesh, light settings) to 25 s (20 atoms, 32 k-points, light settings) on 4 vCPUs (AMD EPYC), summing to 69 s.", "r²SCAN single point (20 atoms, 108 k-points, spin-polarised): 18 s on 16 vCPUs (AMD EPYC).", "r²SCAN relaxation (10 atoms, 4×4×4 k-mesh, spin-polarised, 4 steps): 16 s on 4 vCPUs (AMD EPYC).", "r²SCAN single point with band energies, 3 runs (10 atoms, 6×6×6 k-mesh, spin-polarised): from 12 s (bands at 2 k-points) to 18 s (bands at 32 k-points) on 4 vCPUs (AMD EPYC), summing to 43 s.", "Together these used 14 vCPU-minutes."]}}